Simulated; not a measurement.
{"formula": "NaRu2P2", "space_group": "I4/mmm", "property": "relaxed structure and formation energy", "method": {"name": "r²SCAN", "program": "dft", "known_error": "On compounds other than oxides and halides in our tests, it missed measured formation enthalpies by 0.06 eV per atom and volumes by 1.6% on average. Its competing phases and elements may have used any of our builds. Put on one zero, their energies agreed within 0.13 meV per atom in nine of ten, but about one magnetic run in fifty ended in another state."}, "notes": ["A learned potential took the relaxation's first steps, and DFT finished it. No distortion of lower symmetry was looked for, except any that an order of spins or orbitals brings, so the crystal may be unstable against one.", "The hull is built from a list of measured and predicted phases of these elements, in the same method. Most of those were relaxed by a learned potential and then loosely by DFT, which in a few left the potential's cell as it was.", "In our tests the cohesive energies of 22 transition metals missed by 0.4 eV per atom on average, and a compound carries its elements' errors in proportion.", "The states at the Fermi level are averaged over about 0.1 eV.", "The formation energy is relative to bcc Na, hcp Ru and black P (measured enthalpies usually start from red P or else from white P, which lies higher).", "Our list of phases has no other structure of this formula, so none was compared."], "values": {"formation_energy_eV_per_atom": -0.704, "energy_above_hull_meV_per_atom": 0, "cohesive_energy_eV_per_atom": 4.79, "band_gap_eV": 0.0, "states_at_fermi_level_per_eV_per_atom": 0.47, "unenhanced_sommerfeld_coefficient_mJ_per_K2_per_mol_of_atoms": 1.11, "density_g_per_cm3": 6.16, "volume_Å3_per_atom": 15.47, "magnetic_order": "none", "dimensions_of_bonding": 3, "is_polar": false, "nearest_neighbours_Å": {"Ru–P": 2.31, "Na–P": 3.11}, "neighbours": {"Na": "8 P at 3.11 Å and 8 Ru at 3.12 Å [2 more P at 3.51 Å]", "Ru": "4 P at 2.31 Å and 4 Ru at 2.85 Å [RuP₄ tetrahedron, angles 104 to 121°]", "P": "4 Ru at 2.31 Å, 1 P at 2.49 Å and 4 Na at 3.11 Å"}, "lowest_mixture_of_other_formulas": [{"formula": "NaRuP", "space_group": "P4/nmm", "share_of_atoms": 0.6, "formation_energy_eV_per_atom": -0.688, "structure_is_from": "Alexandria"}, {"formula": "RuP", "space_group": "Pnma", "share_of_atoms": 0.4, "formation_energy_eV_per_atom": -0.631, "structure_is_from": "the Materials Project"}], "energy_above_that_mixture_meV_per_atom": -39}, "structure": {"cell": {"a": 4.033, "c": 9.509}, "sites": [["Na", "2a", 0, 0, 0], ["Ru", "4d", 0, 0.5, 0.25], ["P", "4e", 0, 0, 0.3691]], "relaxed_in": "r²SCAN", "before_relaxation": {"source": "a calculated one, made by putting other elements into a structure from the Materials Project or the Crystallography Open Database and relaxing it with the learned potential PET-OMat", "space_group": "I4/mmm", "cell": {"a": 4.07, "c": 9.393}, "sites": [["Na", "2a", 0, 0, 0], ["Ru", "4d", 0, 0.5, 0.25], ["P", "4e", 0, 0, 0.3706]]}}, "notes_on_the_results": {"notes": ["Through its 8 P, Na shares faces with 4 Na, edges with 4 Na and 8 Ru, and corners with 16 Ru. Through its 4 P, Ru shares edges with 4 Na and 4 Ru, and corners with 8 Na and 4 Ru (Ru–P–Ru 121°).", "The relaxed crystal is itself among the listed phases, one built by analogy with a form of KRu₂P₂.", "No lower state came from starting with parallel or opposed spins."]}, "run_times": {"relaxation_and_ground_state": ["The learned potential PET-MAD, first guess at the structure, which DFT may not use (5 atoms): 13 s on 4 vCPUs (AMD EPYC).", "r²SCAN single point, 13 runs: from 4 s (5 atoms, 400 k-points, light settings) to 19 s (10 atoms, 216 k-points, spin-polarised, light settings) on 4 vCPUs (Intel Xeon), summing to 2.0 min.", "r²SCAN relaxation, 2 runs (5 atoms): 10 s (512 k-points, 6 steps) and 21 s (1,152 k-points, 7 steps) on 4 vCPUs (Intel Xeon).", "r²SCAN single point with band energies (5 atoms, 576 k-points, bands at 284 k-points): 12 s on 4 vCPUs (Intel Xeon).", "Together these used 12 vCPU-minutes."]}}